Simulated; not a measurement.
{"formula": "Y2(CN2)3", "space_group": "R-3c", "property": "lattice thermal conductivity", "of": {"temperature_K": 300}, "method": {"name": "the phonons' Boltzmann equation with three-phonon, four-phonon and isotope scattering, and wave-like tunnelling between branches, on forces from r²SCAN", "program": "The DFT code, and phono3py 4.13, with our own scripts for the force constants, the four-phonon rates and the isotopes' scattering", "known_error": "In our test of r²SCAN near 300 K on 44 crystals that are bonded in three dimensions, it lay typically 13% above single crystals' measured values and 50% above polycrystals', and one in ten was off by a factor of 2. Our first tests had four-phonon rates from the quartic constants alone. With this record's method, on r²SCAN's or r²SCAN+rVV10's forces from the DFT code, 68 crystals' conductivities near 300 K lay a median of 12% above their measured values, and missed them by a factor of 1.3 on average. Most of those have no molecular ion."}, "notes": ["The crystal is taken as perfectly ordered, and any mixing of its elements on one kind of site, as in a solid solution, would usually lower the conductivity, and greatly if their masses differ widely.", "The conductivity is a mean over directions, for the perfect lattice as it is at 0 K, whether or not that survives to this temperature.", "The force constants were fitted to the forces in 64 randomly displaced supercells, with Born charges found by perturbation theory with r²SCAN.", "The strongest bonds set the cubic forces' share, which says little of a loosely held atom.", "The carriers' medians are weighted by the heat that each mode carries, and that of the free path needn't be the product of the other two. These medians follow whichever modes still carry the heat, so more scattering can raise them.", "Branches are counted from the lowest at each wavevector.", "The phonons' mesh has 441 wavevectors, and a listed mode's share of the heat is that of all its equivalent wavevectors together. The modes nearest Γ also stand for the longer waves that the mesh misses, so their shares, and those of the lowest frequencies, depend on the mesh.", "Tunnelling between branches is in the conductivity, and is left out of the shares of the heat and of the medians.", "The grains' walls are taken to scatter every phonon. The values by axis within one grain have the bulk crystal's tunnelling.", "Wavevectors q are in the reciprocal axes of the conventional cell.", "The remaining notes are on the crystal's structure and ground state.", "The gap in r²SCAN is typically 20 to 30% too narrow, by our tests."], "values": {"conductivity_W_per_m_K": 4.9, "conductivity_by_axis_W_per_m_K": {"a": 4.3, "b": 4.3, "c": 6.3}, "isotopically_pure_conductivity_W_per_m_K": 4.9, "conductivity_in_100_nm_grains_W_per_m_K": 3.4, "conductivity_by_axis_within_one_100_nm_grain_W_per_m_K": {"a": 2.9, "b": 2.9, "c": 4.4}, "frequency_below_which_heat_is_carried_in_100_nm_grains_cm-1": {"50%": 69, "90%": 207}, "percent_of_heat_by_the_lowest_three_branches_in_100_nm_grains": 55, "lattice_thermal_diffusivity_mm2_per_s": 2.9, "isochoric_heat_capacity_MJ_per_m3_K": 1.68, "heat_carriers": {"median_free_path_nm": 37, "median_speed_km_per_s": 2.5, "median_lifetime_ps": 12, "percent_of_heat_capacity_that_carries_half_the_heat": 1.2}, "frequency_below_which_heat_is_carried_cm-1": {"50%": 54, "90%": 175}, "percent_of_heat_by_frequency_cm-1": {"0 to 25": 11, "25 to 50": 34, "50 to 75": 22, "75 to 100": 13, "100 to 125": 5, "125 to 150": 3, "150 to 175": 3, "175 to 200": 3, "200 to 225": 2, "225 to 250": 1, "over 250": 4}, "percent_of_heat_by_branch": {"1": 22, "2": 26, "3": 20, "4": 5, "5": 8, "6": 2, "7 to 66": 18}, "modes_that_carry_the_most_heat": [{"branch": 3, "at": "q = (1/7, 0, 0)", "equivalent_wavevectors": 6, "frequency_cm-1": 45, "speed_km_per_s": 5.2, "lifetime_ps": 22, "percent_of_heat": 4.2}, {"branch": 2, "at": "q = (1/7, 0, 1/3)", "equivalent_wavevectors": 6, "frequency_cm-1": 30, "speed_km_per_s": 3.4, "lifetime_ps": 54, "percent_of_heat": 3.9}, {"branch": 2, "at": "q = (0, 1/7, 1/3)", "equivalent_wavevectors": 6, "frequency_cm-1": 31, "speed_km_per_s": 3.4, "lifetime_ps": 48, "percent_of_heat": 3.4}, {"branch": 3, "at": "q = (0, 1/7, 1/3)", "equivalent_wavevectors": 6, "frequency_cm-1": 54, "speed_km_per_s": 6.2, "lifetime_ps": 11, "percent_of_heat": 2.7}, {"branch": 3, "at": "q = (1/7, 0, 1/3)", "equivalent_wavevectors": 6, "frequency_cm-1": 55, "speed_km_per_s": 6.1, "lifetime_ps": 11, "percent_of_heat": 2.6}, {"branch": 1, "at": "q = (1/7, 0, 0)", "equivalent_wavevectors": 6, "frequency_cm-1": 17, "speed_km_per_s": 1.9, "lifetime_ps": 92, "percent_of_heat": 2.5}, {"branch": 2, "at": "q = (0, 1/7, 2/3)", "equivalent_wavevectors": 6, "frequency_cm-1": 38, "speed_km_per_s": 3.4, "lifetime_ps": 44, "percent_of_heat": 2.4}, {"branch": 2, "at": "q = (1/7, 0, 0)", "equivalent_wavevectors": 6, "frequency_cm-1": 24, "speed_km_per_s": 2.8, "lifetime_ps": 36, "percent_of_heat": 2.2}], "heat_capacity_weighted_anharmonic_linewidth_percent_of_frequency": 1.8, "cubic_forces_at_classical_thermal_displacements_percent_of_harmonic": 15, "four_phonon_percent_of_heat_carrying_phonons_scattering": 8, "tunnelling_percent_of_conductivity": 6}, "structure": {"cell": {"a": 6.451, "c": 29.738}, "sites": [["Y", "12c", 0, 0, 0.1635], ["C", "18e", 0.2926, 0, 0.25], ["N", "36f", 0.0065, 0.4143, 0.9553]], "relaxed_in": "r²SCAN", "starting_structure": "a calculated one from the Materials Project"}, "ground_state": {"method": "r²SCAN", "program": "dft", "energy_above_hull_meV_per_atom": 7, "magnetic_order": "none"}, "notes_on_the_results": {"notes": ["The isotopes' scattering is by Tamura's formula, with each atom's density of modes from our own sum over 15,151 wavevectors, in place of phono3py's widths.", "The four-phonon rates are our own sum of the golden rule. Beside the quartic constants, their amplitude has the cubic ones in second order, which cancel much of the quartic term where stiff bonds swing.", "Resonances, which the three-phonon rates already count, are subtracted from the four-phonon ones, and a rate that then falls below zero is set to zero.", "The conductivity along c may not be converged, since the mesh of phonons has no more wavevectors along c than the coarser one that checks it.", "The conductivity would be 9% higher without four-phonon scattering, and unchanged in the relaxation-time approximation.", "Our own correction for the longest sound waves, which phono3py's mesh samples poorly, gives 11% of the conductivity.", "Tunnelling isn't calculated again for the mean values without four-phonon scattering, with one isotope of each element and in grains, but is held at 0.32 W/(m K).", "By the fitted force constants, the lowest optical mode at Γ is 69 cm⁻¹, moving the atoms mostly perpendicular to c, with 70% of its kinetic energy on Y and 30% on N; and the lowest mode of the waves that double the cell, at q = (0, 0, 3/2), is 44 cm⁻¹, moving the atoms mostly perpendicular to c, with 63% of its kinetic energy on Y and 29% on N.", "A separate calculation of its harmonic spectrum, by frozen waves, found no imaginary mode at its own wavevectors.", "The remaining notes are on the crystal's structure and ground state.", "The crystal lies 7 meV per atom above another structure of this formula, one built by analogy with a form of Tm₂C₃N₆, in space group C2/m."]}, "run_times": {"this_property": ["Drawing of randomly displaced supercells: 3 s on 4 vCPUs (Intel Xeon).", "r²SCAN single point, 68 runs: from 6 s (66 atoms, 4 k-points) to 23 s (110 atoms, 6 k-points) on 16 vCPUs (AMD EPYC), summing to 14 min.", "r²SCAN DFPT permittivity and Born charges with their ground state (22 atoms, 36 k-points, further k-points of its own for the field's response): 16 s on 16 vCPUs (AMD EPYC).", "phono3py and our own script, phonon Boltzmann transport with three-phonon scattering and randomly sampled four-phonon processes, after a fit of force constants to given forces (22 atoms, 441 three-phonon q-points): 21 min on 16 vCPUs (AMD EPYC).", "Together these used 9.5 vCPU-hours."]}}